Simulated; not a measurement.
{"formula": "Zr4InSiC2", "space_group": "P-6m2", "property": "orbital make-up of the electronic states", "method": {"name": "r²SCAN, with Löwdin's projections of the states", "program": "our DFT code", "known_error": "In our tests on 61 crystals, our DFT code and VASP agreed within 0.05 eV on a centre and 1 point on a share nine times in ten, but another choice of orbitals often changes a share by 10 to 60% of itself, and typically moves a centre by 0.1 eV, or by 0.3 for an early metal's d and 0.7 for a metal's p."}, "notes": ["Our DFT code projects the states on free atoms' orbitals, made orthogonal by Löwdin's method, and our own script averages over energy, so counts and shares are approximate.", "A shell's centre is the mean energy of the middle 80% of its filled states, over all its element's atoms, and its marks are the means around their 10% and 90% points. Its count includes its share of the bonds, so a formally empty shell has one too.", "Energies are from the Fermi level, and states are counted down to −17 eV. A shell may have gaps between its marks, so its centre is a mean and needn't be a level. Weight in a distant band can pull a mark far out, and the centre too.", "Densities of states are of both spins, and are converged to about 5%, except beside narrow peaks and in dips. Those at the Fermi level are averaged over about 0.1 eV, so beside a steep edge they take in its tail.", "The rest of the states lies in shells that aren't named, such as most elements' outer s, or in no orbital, as between the atoms. Most metals' empty p shells aren't projected on, so their neighbours' counts and shares take in part of that weight.", "These states are calculated without spin–orbit coupling, which would split In 5p."], "structure": {"cell": {"a": 3.346, "c": 14.292}, "sites": [["Zr", "2g", 0, 0, 0.3523], ["Zr", "2h", "1/3", "2/3", 0.176], ["In", "1a", 0, 0, 0], ["Si", "1d", "1/3", "2/3", 0.5], ["C", "2i", "2/3", "1/3", 0.2623]], "relaxed_in": "r²SCAN", "starting_structure": "a calculated one from the Open Quantum Materials Database"}, "values": {"filled_shells": {"Zr 4d": {"electrons_per_atom": 2.9, "centre_eV": -2.61, "lower_mark_eV": null, "upper_mark_eV": -0.6}, "In 5s": {"electrons_per_atom": 1.2, "centre_eV": -5.25, "lower_mark_eV": -7.7, "upper_mark_eV": -2.2}, "In 5p": {"electrons_per_atom": 2.2, "centre_eV": -2.27, "lower_mark_eV": null, "upper_mark_eV": -0.8}, "Si 3p": {"electrons_per_atom": 2.8, "centre_eV": -2.61, "lower_mark_eV": -5.4, "upper_mark_eV": -1.2}, "C 2p": {"electrons_per_atom": 3.3, "centre_eV": -3.25, "lower_mark_eV": -4.5, "upper_mark_eV": -2.3}}, "states_at_the_fermi_level_per_eV_per_atom": 0.35, "mean_states_per_eV_per_atom_in_ranges_from_the_fermi_level": {"−1.5 to 0 eV": 0.47, "−0.3 to 0 eV": 0.32, "0 to 0.3 eV": 0.42, "0 to 1.5 eV": 0.41}, "shares_at_the_fermi_level_percent": {"Zr 4d": 74, "Si 3p": 10, "In 5p": 6, "C 2p": 4, "In 5s": 1, "the rest": 5}, "states_at_the_fermi_level_per_eV_per_atom_of_its_element": {"Zr 4d": 0.52, "In 5s": 0.025, "In 5p": 0.17, "Si 3p": 0.28, "C 2p": 0.05}}, "ground_state": {"method": "r²SCAN", "program": "our DFT code", "energy_above_hull_meV_per_atom": 105, "magnetic_order": "none"}, "notes_on_the_results": {"notes": ["Part of Zr 4d lies far down, among the s bands, which pull its lower mark down to −7.4 eV, so that isn't given as a value.", "Part of In 5p lies far down, among the s bands, which pull its lower mark down to −6.3 eV, so that isn't given as a value.", "Within 1.5 eV of the Fermi level the density of states, per eV and atom and averaged over about 0.1 eV, is highest (0.69) at −1.05 eV. It stays above half of that from −2.33 to −0.48 eV, which reaches beyond those 1.5 eV. Within 1.5 eV of the Fermi level it is lowest (0.25) at +0.45 eV."]}, "run_times": {"this_property": ["Our DFT code, r²SCAN single point with density of states (8 atoms, 432 k-points, 2,645-point k-mesh for the density of states): 82 s on 4 vCPUs (Intel Xeon)."]}}